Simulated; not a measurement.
{"formula": "Rb2BaPb2S4", "space_group": "C2/m", "property": "electric field gradients and quadrupole couplings", "method": {"name": "r²SCAN+rVV10", "program": "dft", "known_error": "In our tests on 74 crystals, 83 quadrupole couplings of various elements lay typically 10% from the measured ones, and within 25% four times in five, though small ones can be far off."}, "notes": ["The gradients are for atoms at rest. Vzz is the tensor's principal value of largest size. A coupling is the size of eQVzz/h, for the isotope's tabulated quadrupole moment Q (Stone, IAEA, INDC(NDS)-0833, 2021). A site's number counts its element's sites in the structure's order.", "Spin–orbit coupling is left out, which can move the gradients at and beside Pb. In our tests it moved some heavy elements' by next to nothing, and Bi's in Bi₂Se₃ by over half.", "We haven't compared a gradient at Pb with measurement, so the known error doesn't cover it.", "The remaining notes are on the crystal's structure and ground state.", "With spin–orbit coupling a gap in r²SCAN+rVV10 is usually too narrow, so it needn't be nearer the real one than the gap without."], "caution": "Some of these results are doubtful; see the notes after them.", "values": {"sites": {"Rb": {"Vzz_1e21_V_per_m2": -3.62, "asymmetry": 0.02, "Vzz_axis": "towards a neighbouring S", "isotope": "87Rb", "quadrupole_coupling_size_MHz": 11.7, "highest_NQR_line_MHz": 5.85}, "Ba": {"Vzz_1e21_V_per_m2": -7.13, "asymmetry": 0.17, "isotope": "137Ba", "quadrupole_coupling_size_MHz": 40.7, "highest_NQR_line_MHz": 20.4}, "Pb": {"Vzz_1e21_V_per_m2": -21.0, "asymmetry": 0.04}, "S1": {"Vzz_1e21_V_per_m2": -7.72, "asymmetry": 0.95, "isotope": "33S", "quadrupole_coupling_size_MHz": 13.0, "highest_NQR_line_MHz": 7.38}, "S2": {"Vzz_1e21_V_per_m2": 10.4, "asymmetry": 0.21, "isotope": "33S", "quadrupole_coupling_size_MHz": 17.4, "highest_NQR_line_MHz": 8.79}}}, "structure": {"cell": {"a": 18.451, "b": 4.222, "c": 8.503, "beta": 118.49}, "sites": [["Rb", "4i", 0.1138, 0, 0.5411], ["Ba", "2a", 0, 0, 0], ["Pb", "4i", 0.3093, 0, 0.9513], ["S", "4i", 0.1893, 0, 0.2515], ["S", "4i", 0.4585, 0, 0.2215]], "relaxed_in": "r²SCAN+rVV10", "starting_structure": "a calculated one from the Alexandria database"}, "ground_state": {"method": "r²SCAN+rVV10", "program": "dft", "energy_above_hull_meV_per_atom": 45, "magnetic_order": "none"}, "notes_on_the_results": {"notes": ["Where the asymmetry is near 1, Vzz's sign and axis say little.", "The remaining notes are on the crystal's structure and ground state.", "Spin–orbit coupling narrows the gap in r²SCAN+rVV10 little, if at all. In our tests on such compounds of Pb, Bi or Po, that gap was typically 20 to 30% narrower than HSE06's, which may itself be too wide."]}, "run_times": {"this_property": ["r²SCAN+rVV10 single point with electric field gradients (9 atoms, 135 k-points): 26 s on 4 vCPUs (Intel Xeon)."]}}